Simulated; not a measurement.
{"material": "amorphous Si₁₃Se₆₈S₁₉", "family": "selector and phase-change alloys", "design": {"base": "Se", "second": "Si", "second_percent": 13, "third": "S", "third_percent": 19, "fourth": null, "fourth_percent": 0}, "nominal_atomic_percent": {"S": 19.0, "Se": 68.0, "Si": 13.0}, "method": "One cell of this glass, which learned potentials quenched from the melt and DFT then relaxed. One cell's values scatter about the glass's. The melts were cooled under a load, which was chosen to bring six trial glasses near their measured densities. So fast a quench leaves more disorder than a real glass has, and the composition may really crystallise or unmix. VASP then calculated the cells in r²SCAN+rVV10 at one k-point, without spin. A cell counts as relaxed if no force is over 0.15 eV/Å. A learned potential proposes how the ions follow a strain or a field, and directions in which it slides are pinned. That can leave one cell's modulus a fifth too high. The moduli are Voigt's averages, an upper bound. Neighbours are counted within 0.4 Å of the sum of their covalent radii but not across four-membered rings, and their means are over the atoms. The mean bond length averages each kind of bond's median. The formation energy is from the elements' crystals and molecules, whose runs had their own cutoff and k-meshes, with no correction. The electrons' responses are plain r²SCAN's. The spectrum is of independent electrons on a finer mesh, with the empty bands raised by HSE06's shift. Tauc's line is fitted where α is 100,000 to 400,000 per cm. The index is at 1550 nm, from that spectrum alone. The index leaves out the defects' absorption, below the Tauc gap or under 0.25 eV in r²SCAN. A nearly gapless cell's index can be a fifth from the others'.", "check_against_measurements": {"summary": "Against measurements on chalcogenide films and glasses, this method's mean error, and its root-mean-square error in a change, were: density 3% low and 4% (32 cases, and 1 with no value); Young's modulus 14% low and 20% (32 cases); index 7% high and 11% (18 cases); dielectric constant κ 4% high and 24% (8 cases, and 2 with no value); Tauc gap 22% low and 29% (27 cases). Over amorphous materials of all sorts, they were 1% high and 2% for 50 bond lengths, and 1% high and 13% for 53 coordination numbers. Between like materials the Tauc gap did no better than predicting no change. There were too few cases to judge dielectric constant κ. No formation energy or thermal conductivity was compared.", "properties": {"density": {"bar": "met", "least_change_taken_as_resolved": "10%"}, "Young's modulus": {"bar": "missed, with an error in a change of 20%, against a bar of 13% and 44% for predicting no change", "least_change_taken_as_resolved": "22%"}, "refractive index": {"bar": "missed, with an error in a change of 11%, against a bar of 3.5% and 22% for predicting no change", "least_change_taken_as_resolved": "13%"}, "mean bond length": {"bar": "missed, with an error in a change of 2.7% among films, against a bar of 2% and 22% for predicting no change", "least_change_taken_as_resolved": "4%"}, "mean coordination number": {"bar": "missed, with an error in a change of 13% (15% among films), against a bar of 10% and 69% for predicting no change", "least_change_taken_as_resolved": "17%"}}, "failed": {"Tauc gap, between like materials": "an error in a change of 29%, against a bar of 9% and 24% for predicting no change"}}, "atoms_in_the_cell": {"S": 19, "Se": 68, "Si": 13}, "density_g_per_cm3": 3.456, "youngs_modulus_gpa": 12.392, "mean_coordination": 2.26, "mean_bond_length_angstrom": 2.278, "formation_energy_ev_per_atom": -0.124, "static_dielectric_constant": 6.339, "refractive_index": 2.284, "tauc_gap_ev": 1.781, "bulk_modulus_gpa": 9.561, "shear_modulus_gpa": 4.825, "electronic_dielectric_constant": 5.291, "hse06_gap_between_levels_at_gamma_ev": 2.145, "failures": [], "structure_from_the_learned_potential": {"cubic_cell_side_angstrom": 14.527, "positions_angstrom": {"S": [[7.633, 14.352, 1.465], [8.735, 5.426, 5.81], [6.945, 12.537, 0.799], [3.57, 3.32, 2.072], [11.125, 1.896, 7.186], [13.771, 8.835, 9.597], [8.119, 13.583, 12.059], [11.889, 14.25, 13.688], [4.427, 6.047, 0.316], [0.984, 0.775, 7.323], [9.793, 11.729, 9.707], [0.139, 4.164, 3.068], [1.412, 10.312, 2.943], [12.617, 13.582, 8.447], [7.039, 8.421, 12.667], [7.852, 1.989, 9.343], [3.892, 3.929, 12.014], [3.65, 13.36, 1.416], [8.907, 11.822, 5.909]], "Se": [[9.399, 6.786, 2.787], [9.861, 10.868, 13.616], [5.839, 12.821, 4.278], [6.689, 3.768, 8.818], [1.095, 3.503, 10.087], [12.527, 1.116, 2.547], [0.011, 2.24, 14.466], [6.136, 9.112, 9.546], [5.934, 14.024, 11.581], [12.38, 11.731, 7.318], [11.719, 4.197, 9.969], [4.604, 6.231, 6.832], [5.352, 7.005, 10.354], [11.147, 6.201, 8.88], [5.827, 3.103, 12.47], [4.887, 9.912, 2.147], [5.989, 10.248, 13.065], [2.942, 0.065, 3.146], [0.134, 0.671, 5.319], [3.317, 2.983, 9.968], [1.143, 5.727, 13.113], [3.009, 1.777, 7.042], [2.502, 11.323, 12.728], [8.747, 5.767, 13.735], [2.205, 11.805, 10.424], [13.647, 7.696, 2.232], [9.94, 6.684, 11.983], [11.946, 7.717, 12.775], [12.442, 12.354, 5.051], [3.0, 14.017, 10.412], [3.57, 6.536, 8.989], [5.371, 0.904, 13.323], [11.502, 10.941, 0.827], [2.573, 6.936, 3.764], [0.161, 12.921, 4.746], [0.752, 8.091, 12.87], [6.639, 0.369, 8.495], [7.482, 7.527, 0.171], [7.074, 3.561, 1.008], [14.501, 1.436, 10.721], [8.314, 10.205, 2.982], [1.914, 8.73, 6.921], [8.151, 3.129, 3.098], [1.156, 8.339, 10.574], [7.23, 1.189, 6.32], [13.152, 7.21, 8.232], [2.168, 5.726, 0.634], [11.828, 4.651, 1.321], [2.738, 9.782, 1.202], [5.821, 5.937, 3.592], [10.509, 9.676, 10.07], [7.83, 8.499, 8.085], [3.739, 9.376, 12.778], [9.234, 13.886, 2.974], [6.858, 8.726, 5.918], [0.072, 12.976, 0.703], [8.002, 11.624, 11.06], [10.637, 8.713, 5.788], [2.366, 3.41, 5.527], [12.727, 2.969, 8.246], [12.209, 5.489, 5.089], [13.231, 11.208, 12.11], [1.602, 0.49, 12.018], [4.538, 1.738, 3.388], [10.704, 0.182, 8.513], [14.435, 8.88, 5.65], [6.051, 3.169, 6.486], [1.103, 5.051, 6.717]], "Si": [[12.76, 12.316, 14.058], [10.252, 6.643, 4.886], [5.194, 4.658, 1.756], [2.517, 6.711, 6.033], [13.381, 0.368, 0.558], [13.409, 3.058, 1.736], [11.374, 9.87, 12.205], [0.809, 8.4, 3.623], [13.079, 5.601, 2.973], [5.278, 12.188, 2.16], [8.703, 9.8, 5.188], [8.033, 12.249, 4.006], [7.994, 5.28, 3.812]]}}, "structure_relaxed_by_dft": {"cubic_cell_side_angstrom": 14.499, "positions_angstrom": {"S": [[7.672, 14.292, 1.502], [8.764, 5.329, 5.841], [6.99, 12.49, 0.795], [3.565, 3.278, 2.008], [11.232, 1.745, 7.361], [13.727, 8.804, 9.624], [8.176, 13.543, 12.196], [11.738, 14.186, 13.515], [4.486, 6.085, 0.341], [0.784, 0.923, 7.166], [9.75, 11.67, 9.652], [0.102, 4.158, 2.909], [1.392, 10.359, 2.946], [12.75, 13.392, 8.565], [7.064, 8.488, 12.653], [7.952, 1.975, 9.378], [3.965, 3.965, 11.928], [3.658, 13.31, 1.369], [8.808, 11.748, 6.005]], "Se": [[9.309, 6.755, 2.819], [9.856, 10.731, 13.606], [5.808, 12.831, 4.262], [6.794, 3.749, 8.899], [1.146, 3.495, 10.047], [12.379, 1.212, 2.345], [14.239, 2.371, 14.13], [6.175, 9.086, 9.547], [5.967, 13.979, 11.722], [12.417, 11.601, 7.335], [11.68, 4.22, 10.029], [4.531, 6.211, 6.879], [5.295, 7.028, 10.373], [11.138, 6.207, 8.877], [5.877, 3.115, 12.463], [4.896, 9.875, 2.103], [5.885, 10.267, 12.918], [2.956, 0.053, 3.082], [0.0, 0.765, 5.13], [3.391, 3.056, 9.875], [1.199, 5.744, 13.086], [2.878, 1.753, 6.955], [2.505, 11.301, 12.733], [8.659, 5.874, 13.791], [2.258, 11.752, 10.415], [13.656, 7.736, 2.166], [9.869, 6.677, 11.976], [11.941, 7.613, 12.694], [12.305, 12.366, 5.112], [3.141, 13.934, 10.356], [3.477, 6.67, 9.01], [5.411, 0.969, 13.407], [11.487, 10.958, 0.831], [2.598, 7.002, 3.734], [14.496, 12.971, 4.601], [0.673, 8.082, 12.913], [6.742, 0.313, 8.579], [7.568, 7.746, 0.231], [7.099, 3.534, 1.025], [0.103, 1.372, 10.699], [8.282, 10.172, 3.04], [1.804, 8.675, 6.934], [8.161, 3.07, 3.111], [1.145, 8.438, 10.633], [7.223, 1.152, 6.379], [13.197, 7.122, 8.279], [2.237, 5.744, 0.632], [11.745, 4.797, 1.226], [2.715, 9.804, 1.206], [5.776, 5.804, 3.667], [10.423, 9.611, 10.052], [7.796, 8.323, 8.084], [3.68, 9.301, 12.814], [9.241, 13.816, 3.051], [6.82, 8.595, 5.927], [0.034, 13.087, 0.567], [7.956, 11.699, 11.0], [10.608, 8.66, 5.809], [2.439, 3.414, 5.385], [12.758, 2.983, 8.347], [12.21, 5.47, 5.013], [13.209, 11.139, 12.065], [1.796, 0.502, 11.974], [4.554, 1.711, 3.323], [10.885, 0.067, 8.754], [14.322, 8.769, 5.62], [6.03, 3.103, 6.62], [1.065, 4.98, 6.554]], "Si": [[12.689, 12.313, 13.962], [10.225, 6.595, 4.89], [5.2, 4.631, 1.753], [2.475, 6.691, 6.001], [13.22, 0.451, 0.354], [13.287, 3.151, 1.55], [11.362, 9.783, 12.162], [0.807, 8.436, 3.608], [13.058, 5.645, 2.89], [5.306, 12.16, 2.137], [8.651, 9.732, 5.247], [8.0, 12.208, 4.082], [7.969, 5.203, 3.862]]}}, "run_times": ["melt and quench on a learned NEP in LAMMPS, and an anneal on PET-MAD-S 1.6, 6 runs (100 atoms): 1,001 to 1,300 s each on 4 vCPUs (AMD EPYC).", "r²SCAN+rVV10 relaxation in VASP, 6 runs (100 atoms): 644 to 3,595 s each on 16 vCPUs (AMD EPYC, Intel Xeon).", "r²SCAN response to a field in VASP, 4 runs (100 atoms): 1,930 to 2,475 s each on 16 vCPUs (AMD EPYC).", "r²SCAN+rVV10 force constants in VASP, 4 runs (100 atoms): 571 to 1,248 s each on 16 vCPUs (AMD EPYC, Intel Xeon).", "r²SCAN+rVV10 elastic constants in VASP, 6 runs (100 atoms): 1,049 to 1,525 s each on 16 vCPUs (AMD EPYC).", "HSE06 levels in VASP, 4 runs (100 atoms): 185 to 343 s each on 16 vCPUs (AMD EPYC).", "r²SCAN optical spectrum in VASP, 4 runs (100 atoms): 672 to 1,156 s each on 16 vCPUs (AMD EPYC)."]}